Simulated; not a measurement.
{"formula": "LiPuRuRh", "space_group": "F-43m", "property": "orbital make-up of the electronic states", "method": {"name": "r²SCAN, with Löwdin's projections of the states", "program": "our DFT code", "known_error": "In our tests on 61 crystals, our DFT code and VASP agreed within 0.05 eV on a centre and 1 point on a share nine times in ten, but another choice of orbitals often changes a share by 10 to 60% of itself, and typically moves a centre by 0.1 eV, or by 0.3 for an early metal's d and 0.7 for a metal's p."}, "notes": ["Our DFT code projects the states on free atoms' orbitals, made orthogonal by Löwdin's method, and our own script averages over energy, so counts and shares are approximate.", "A shell's centre is the mean energy of the middle 80% of its filled states, over all its element's atoms, and its marks are the means around their 10% and 90% points. Its count includes its share of the bonds, so a formally empty shell has one too.", "Energies are from the Fermi level, and states are counted down to −12 eV, or −17 for Pu 6d. A shell may have gaps between its marks, so its centre is a mean and needn't be a level. Weight in a distant band can pull a mark far out, and the centre too.", "In reality the 5f states of Pu are much changed by spin–orbit coupling and by correlation, which are left out, so their figures are only a rough guide.", "Densities of states are of both spins, and are converged to about 5%, except beside narrow peaks and in dips. Those at the Fermi level are averaged over about 0.1 eV, so beside a steep edge they take in its tail.", "The rest of the states lies in shells that aren't named, such as most elements' outer s, or in no orbital, as between the atoms. Most metals' empty p shells aren't projected on, so their neighbours' counts and shares take in part of that weight.", "The d shell of Pu is wide enough to take in part of the neighbours' states, so its weight in the filled states and at the Fermi level can be too high.", "The remaining notes are on the crystal's structure and ground state.", "A partly filled 5f shell has several states in r²SCAN, and a calculation can end in one that is up to 0.1 eV per atom above the lowest, with another gap and another ranking of the magnetic orders. In our tests, r²SCAN's volumes for metals with moments on plutonium ran from 6% too small to 10% too large.", "The ground state's moments on plutonium are the spins alone, without the orbital moments that spin–orbit coupling brings. The real moments on plutonium, and their order, may be quite different, and in many such metals they vanish.", "DFT can miss strong correlation in the 5f bands of plutonium, so the real states at the Fermi level may be quite different.", "The magnetic orders were compared without spin–orbit coupling, which is strong on Ru, and can change which is lowest.", "r²SCAN can give a metal moments that are too large, or that the real one lacks, and can choose the wrong order."], "caution": "The crystal's structure or ground state is in some doubt; see the notes after the results.", "values": {"filled_shells": {"Pu 6d": {"electrons_per_atom": 2.8, "centre_eV": -3.17, "lower_mark_eV": -4.3, "upper_mark_eV": -1.2}, "Pu 5f": {"electrons_per_atom": 5.3, "centre_eV": -1.28, "lower_mark_eV": -2.9, "upper_mark_eV": -0.3}, "Ru 4d": {"electrons_per_atom": 7.3, "centre_eV": -2.36, "lower_mark_eV": -4.0, "upper_mark_eV": -1.0}, "Rh 4d": {"electrons_per_atom": 8.2, "centre_eV": -3.02, "lower_mark_eV": -4.2, "upper_mark_eV": -1.3}}, "states_at_the_fermi_level_per_eV_per_atom": 0.86, "mean_states_per_eV_per_atom_in_ranges_from_the_fermi_level": {"−1.5 to 0 eV": 1.18, "−0.3 to 0 eV": 0.79, "0 to 0.3 eV": 0.89, "0 to 1.5 eV": 0.85}, "shares_at_the_fermi_level_percent": {"Pu 5f": 64, "Ru 4d": 14, "Rh 4d": 11, "Pu 6d": 6, "the rest": 5}, "states_at_the_fermi_level_per_eV_per_atom_of_its_element": {"Pu 6d": 0.21, "Pu 5f": 2.2, "Ru 4d": 0.49, "Rh 4d": 0.39}}, "structure": {"cell": {"a": 6.308}, "sites": [["Li", "4a", 0, 0, 0], ["Pu", "4b", 0.5, 0.5, 0.5], ["Ru", "4c", 0.25, 0.25, 0.25], ["Rh", "4d", 0.75, 0.75, 0.75]], "relaxed_in": "r²SCAN", "starting_structure": "a calculated one from the Open Quantum Materials Database"}, "ground_state": {"method": "r²SCAN", "program": "our DFT code", "energy_above_hull_meV_per_atom": 52, "magnetic_order": "ferrimagnetic"}, "notes_on_the_results": {"notes": ["Within 1.5 eV of the Fermi level the density of states, per eV and atom and averaged over about 0.1 eV, is highest (1.88) at −1.45 eV. Within 1.5 eV of the Fermi level it is lowest (0.50) at −0.35 eV.", "The remaining notes are on the crystal's structure and ground state.", "Spin–orbit coupling takes the ground state's density of states at the Fermi level from 0.86 to 1.15 per eV per atom. So large a change may come from a sharp peak, and is then unreliable."]}, "run_times": {"this_property": ["Our DFT code, r²SCAN single point with density of states (4 atoms, 10×10×10 k-mesh, 18×18×18 k-mesh for the density of states, spin-polarised): 44 s on 4 vCPUs (Intel Xeon)."]}}